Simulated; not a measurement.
{"formula": "Co2Ta2O7", "space_group": "C2/m", "property": "dielectric response", "method": {"name": "r²SCAN+U (U = 2.3 eV on Co) finite displacements for the vibrations and the Born charges, by forces and Berry phases, and HSE06 perturbation theory for the electronic permittivity, at 0 K, in its magnetic order", "program": "dft", "known_error": "In our tests of this method on magnetic insulators in which HSE06 gave a value, most of them with a U, the electronic permittivity was typically 5% from the measured one (12 crystals, whose mean errors reached 10%), and the static one typically 7% (15, many measured at room temperature, whose mean errors reached 21%)."}, "notes": ["Perturbation theory here doesn't take r²SCAN with spin, so the electronic permittivity is HSE06's, on the same structure.", "The indices and the reflectance, at normal incidence, hold well below the gap and above the vibrations, and the polarisability is by Clausius and Mossotti's relation. A single permittivity is a mean over directions, and the single index and the reflectance follow from the mean electronic permittivity. The principal indices are listed lowest first, and the birefringence is their spread.", "Tensors have x along a and y in the plane of a and b, and a Born tensor is that of the atom at its site's listed position, with a row for each direction of the field. An element's sites are numbered in the structure's order.", "The listed frequencies are harmonic, at Γ and transverse, with each degenerate set given once, and a negative one is imaginary. Stability away from Γ wasn't calculated.", "The values leave out spin–orbit coupling.", "The remaining notes are on the crystal's structure and ground state.", "In our tests on oxides, the gap in r²SCAN with a U missed measured ones by 0.5 eV on average, and was about as often too wide as too narrow.", "r²SCAN+U can choose the wrong magnetic order, or give one to a crystal that really has none."], "caution": "Some of these results are doubtful; see the notes after them.", "structure": {"cell": {"a": 6.596, "b": 8.561, "c": 5.31, "beta": 100.41}, "sites": [["Co", "4g", 0, 0.3097, 0], ["Ta", "4i", 0.2579, 0, 0.3972], ["O", "2c", 0, 0, 0.5], ["O", "4i", 0.4403, 0, 0.7265], ["O", "8j", 0.2265, 0.1825, 0.2106]], "relaxed_in": "r²SCAN+U (U = 2.3 eV on Co)", "starting_structure": "a guess, made by putting other elements into a known structure and scaling its cell"}, "values": {"static_permittivity": null, "electronic_permittivity": 3.79, "ionic_permittivity": null, "refractive_index": 1.95, "principal_refractive_indices": [1.922, 1.937, 1.98], "birefringence": 0.058, "reflectance_below_the_gap": 0.103, "electronic_polarisability_Å3_per_formula_unit": 17.0, "static_permittivity_tensor": null, "electronic_permittivity_tensor": [[3.92, 0, 0.01], [0, 3.75, 0], [0.01, 0, 3.7]], "born_charges_e": [{"site": "Co", "mean": 2.58, "tensor": [[2.67, 0, -0.06], [0, 2.31, 0], [0.07, 0, 2.75]]}, {"site": "Ta", "mean": 5.29, "tensor": [[6.42, 0, -0.34], [0, 4.98, 0], [-0.29, 0, 4.46]]}, {"site": "O1", "mean": -2.7, "tensor": [[-5.91, 0, 1.53], [0, -0.89, 0], [1.68, 0, -1.3]]}, {"site": "O2", "mean": -2.31, "tensor": [[-2.71, 0, -0.75], [0, -1.29, 0], [-0.68, 0, -2.95]]}, {"site": "O3", "mean": -2.1, "tensor": [[-1.71, 0.2, 0.19], [0.2, -2.78, 1.36], [0.03, 1.23, -1.81]]}], "infrared_active_frequencies_cm-1": [38, 52, 124, 180, 184, 218, 239, 311, 324, 375, 459, 583, 712, 729, 945], "permittivity_that_each_adds": null, "other_optical_frequencies_cm-1": [-78, 116, 147, 170, 200, 230, 261, 276, 305, 317, 392, 450, 667, 783, 871], "highest_polar_longitudinal_frequency_cm-1": 1022}, "ground_state": {"method": "r²SCAN+U", "program": "dft", "energy_above_hull_meV_per_atom": 107, "magnetic_order": "antiferromagnetic"}, "notes_on_the_results": {"notes": ["The static permittivity is too unsure to count as a result. A vibration at Γ is imaginary, at 78i cm⁻¹, so in r²SCAN+U the crystal would distort, unless zero-point motion or heat holds it. The ions' response holds only at a minimum. Moving the atoms along the vibration at 78i cm⁻¹ would lower the space group to P-1. As calculated, the static permittivity would be 12.2 along b, and from 9.09 to 161 in the plane of a and c, with a mean of 60.6.", "The lowest optical vibration's kinetic energy is 46% Ta, 30% O and 24% Co, and the highest one's 99% O.", "By site, the lowest vibration's kinetic energy is 46% Ta, 26% O3 and 24% Co.", "The structure's symmetry forbids piezoelectricity.", "A comparison in PBEsol, with a U of 3.32 eV on Co, on the crystal relaxed again, gave no result. One of its runs stopped before its end. That relaxation, and any run in PBEsol with phonons or Berry phases, count in this record's times, but not in its values."]}, "run_times": {"this_property": ["r²SCAN+U finite-difference Γ-point phonons with their ground state (22 atoms, 36 k-points, spin-polarised): 8.9 min on 16 vCPUs (Intel Xeon).", "r²SCAN+U single point with Berry-phase polarisation, 20 runs (22 atoms, 60 k-points, spin-polarised): 13 to 65 s each on 16 vCPUs (Intel Xeon), summing to 14 min.", "HSE06 single point (22 atoms, 12 k-points, spin-polarised): 2.4 min on 16 vCPUs (Intel Xeon).", "HSE06 DFPT permittivity and Born charges with their ground state (22 atoms, 12 k-points, further k-points of its own for the field's response, spin-polarised): 6.5 min on 32 vCPUs (Intel Xeon).", "PBEsol+U single point, 4 runs (22 atoms, spin-polarised): from 11 s (20 k-points, light settings) to 21 s (36 k-points) on 4 vCPUs (AMD EPYC), summing to 60 s.", "PBEsol+U single point (22 atoms, 126 k-points, spin-polarised): 15 s on 16 vCPUs (AMD EPYC).", "PBEsol+U search for the lowest filling of the orbitals, 2 runs (22 atoms, 12 k-points, spin-polarised, light settings): 14 to 67 s each on 4 vCPUs (AMD EPYC).", "PBEsol+U relaxation (22 atoms, 36 k-points, spin-polarised, 7 steps): 14 s on 16 vCPUs (AMD EPYC).", "PBEsol+U single point with band energies, 2 runs (22 atoms, 126 k-points, spin-polarised): 13 s (bands at 5 k-points) and 25 s (bands at 98 k-points) on 16 vCPUs (AMD EPYC).", "PBEsol+U DFPT Γ-point phonons, permittivity and Born charges with their ground state, unfinished (22 atoms, 48 k-points, spin-polarised): 75 min on 16 vCPUs (Intel Xeon).", "Together these used 31 vCPU-hours."]}}